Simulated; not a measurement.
{"material": "amorphous Nb₂O₅", "defect": "C in place of O", "method": "These results are calculated by density functional theory, in the hybrid HSE06 unless a key names another functional. The film is modelled by 6 periodic cells, with no surface, which were chosen from 8 for a low energy and a wide gap. First the learned potential PET-MAD-S 1.6 quenched them from the melt at about 60 K/ps, with springs to keep hot anions from pairing. r²SCAN then aged each by keeping whichever of over 100 local disturbances lowered it, and r²SCAN+rVV10 relaxed it to zero stress. Plain r²SCAN then relaxed its atoms once more. Each site is a random O atom of a cell. The film only relaxes about the defect, and isn't melted or annealed with it, so an impurity that was there during growth may be bonded otherwise. Our plane-wave PAW DFT code relaxed each charge at fixed volume and spin, first in r²SCAN (500 eV) from distorted starts and from the neighbouring charges' structures, and then in HSE06 (450 eV) from the best of those, at Γ. Spin–orbit coupling and zero-point motion are left out. Charged cells have Kumagai and Oba's correction, and vertical levels that of Gake et al., both in our own code, with the film's dielectric constants from perturbation theory in r²SCAN, at Γ in one to three of its cells.", "known_error": "In our tests, mostly on vacancies, H and main-group guests in oxides and nitrides, a site's thermodynamic level in HSE06 moved by 0.05 eV in VASP at the same structures (root mean square), by 0.2 in a cell four times as large, and by 0.2 with 60% more starts, which moved a mean of six sites by 0.1. Most hardly moved, and a few by 1 eV or more. Those starts moved HSE06's vertical levels by 0.4 eV, and formation energies in both HSE06 and r²SCAN by 0.2, apart from two sites in Si₃N₄. Where we compared them, HSE06's gaps of such cells lay from about 1.5 eV under measured ones (SiO₂ and AlN) to about 1 over (Nb₂O₅), so whether a level near an edge is in a real film's gap isn't settled.", "check_against_measurements": "In HSE06, eleven vertical levels in amorphous oxides were 0.9 eV from measured absorption, photoemission and detrapping energies (root mean square), which misses our bar of 0.6, though an absorption also has the attraction that these leave out. The error in a change was 1.2 eV, against 2.1 for predicting none. HSE06's thermodynamic levels in two silicate glasses failed against redox potentials in melts: under 80% of pairs were in order, and changes were worse than predicting none. A melt compensates each charge and these cells don't, and the errors follow the defect's charge, by about 1 eV for each unit.", "warnings": ["Some of these results are doubtful; see the notes after them."], "definitions": "A level is the Fermi level at which two relaxed charges are equal in energy, whatever barrier lies between them. A vertical level keeps the atoms of its first charge, and has no attraction between electron and hole. Each method's edges are its own highest filled and lowest empty levels of the same cell with nothing added. They can be tail states, and they and the film's own traps can lie on the miscoordinated atoms that a fast quench leaves. U is the level at which a charge gains an electron less that at which it loses one. It is given only at sites where every carrier is on or beside the defect, so its mean needn't be the difference of the mean levels. A carrier counts as spread if under about half of it lies in a sphere of 15 atoms' volume. So small a cell can't hold a shallow, hydrogen-like state. A state with no unpaired electron is spin-restricted. Each method has its own state of each charge, which is the lowest that it found, except that one with a spread carrier has to be 0.7 eV lower to count, and one with a carrier trapped elsewhere 0.5 eV. Charges that weren't tried can be lower, as the film itself can trap further carriers. A bond is any contact within 0.45 Å of the covalent radii's sum that no third atom bridges at over 80°. Formation energies have the Fermi level at the method's own valence edge, and exchange atoms with graphite and O₂ molecules. They leave out what the glass itself gained, where undoing the defect shows a gain. An atom's spin or share is that in its Voronoi cell.", "charges_tried": ["+2", "+1", "0", "−1", "−2"], "site": "5 of 6", "place_angstrom": [7.06, 0.58, 7.3], "bonds_of_the_O_that_was_there_in_r2scan": "Nb at 1.88, Nb at 2.06 Å", "the_host_cells_atoms_by_number_of_bonds_in_r2scan": {"Nb": {"4": 1, "5": 11, "6": 17, "7": 1}, "O": {"1": 2, "2": 53, "3": 20}}, "structure_before_relaxing_made_from_the_r2scan_host": {"lattice_angstrom": [[11.765, 0.346, 0.463], [0.338, 11.772, 0.193], [0.458, 0.195, 11.737]], "positions_angstrom": {"Nb1": [0.79, 10.2, 6.24], "Nb2": [12.47, 1.19, 11.89], "Nb3": [1.49, 6.69, 4.78], "Nb4": [5.29, 5.58, -1.07], "Nb5": [4.36, 4.09, 1.73], "Nb6": [7.55, 4.98, 6.65], "Nb7": [2.2, 2.2, 2.09], "Nb8": [11.24, 4.15, 4.34], "Nb9": [8.35, 6.76, 0.3], "Nb10": [4.8, 3.25, 8.21], "Nb11": [9.08, 1.04, 11.5], "Nb12": [4.01, 11.77, 6.88], "Nb13": [5.08, 6.5, 4.51], "Nb14": [8.34, 4.84, 3.07], "Nb15": [8.82, 11.55, 6.56], "Nb16": [6.08, 11.18, 3.95], "Nb17": [5.52, 1.91, 11.16], "Nb18": [8.27, 1.8, 3.25], "Nb19": [3.33, 7.57, 1.54], "Nb20": [2.2, 5.88, 8.24], "Nb21": [0.61, 7.03, 11.44], "Nb22": [7.99, 2.19, 8.16], "Nb23": [2.38, 4.13, 10.76], "Nb24": [0.87, 10.51, 2.73], "Nb25": [4.65, 8.54, 8.69], "Nb26": [7.08, 8.17, 2.81], "Nb27": [10.36, 7.91, 3.52], "Nb28": [7.58, 8.54, 6.24], "Nb29": [1.49, 10.06, 9.87], "Nb30": [3.66, 10.77, 0.98], "O31": [5.0, 7.68, 2.79], "O32": [10.03, 5.67, 3.71], "O33": [2.4, 11.08, 11.59], "O34": [6.15, 8.44, 7.46], "O35": [8.79, 1.87, 9.79], "O36": [7.27, 10.56, 5.39], "O37": [6.18, 8.22, 4.78], "O38": [1.01, 4.97, 4.19], "O39": [5.41, 7.64, 10.11], "O40": [1.24, 6.86, 9.46], "O41": [8.56, 4.01, 7.96], "O42": [12.62, 10.05, 8.58], "O43": [7.14, 1.39, 11.82], "O44": [10.91, 3.61, 5.91], "O45": [2.01, 7.26, 0.27], "O46": [4.13, 2.13, 1.07], "O47": [5.83, 4.9, 9.09], "O48": [11.71, 11.99, 1.97], "O49": [2.35, 9.48, 2.19], "O50": [8.15, 4.3, 5.12], "O51": [5.01, 11.99, 11.35], "O52": [-0.39, 7.15, 4.54], "O53": [7.17, 3.37, 2.74], "O54": [10.77, 10.81, 6.53], "O55": [2.12, 0.3, 1.94], "O56": [8.61, 5.14, 1.19], "O57": [8.76, 0.69, 4.69], "O58": [9.37, 1.28, 7.24], "O59": [3.56, 5.47, 10.35], "O60": [3.63, 4.52, 7.63], "O61": [12.64, 12.24, 10.32], "O62": [10.8, 1.99, 11.67], "O63": [3.57, 7.28, 7.94], "O64": [3.97, 2.9, 10.03], "O65": [6.37, 3.26, 7.07], "O66": [2.55, 4.09, 1.18], "O67": [3.44, 6.8, 5.23], "O68": [3.22, 9.37, 9.68], "O69": [2.2, 11.53, 6.79], "O70": [5.84, 5.68, 6.0], "O71": [1.29, 6.07, 6.66], "O72": [4.59, 11.41, 5.15], "O73": [4.83, 11.02, 2.43], "O74": [0.92, 5.17, 11.52], "O75": [8.89, 7.62, 2.11], "O76": [12.29, 9.37, 11.46], "O77": [0.57, 2.5, 2.91], "O78": [7.6, 6.19, 10.76], "O79": [6.26, 2.19, 9.37], "O80": [4.62, 9.24, 12.29], "O81": [9.64, 3.17, 3.31], "O82": [1.54, 4.19, 9.13], "O83": [4.03, 1.69, 7.37], "O84": [4.74, 5.02, 3.33], "O85": [11.38, 7.35, 1.97], "O86": [6.39, 1.06, 3.55], "O87": [2.25, 7.05, 3.0], "O88": [1.86, 2.34, 11.74], "O89": [3.43, 2.86, 3.23], "O90": [4.37, 5.96, 0.87], "O91": [8.67, 0.84, 1.8], "O92": [1.03, 11.16, 4.41], "O93": [6.87, 7.86, 0.9], "O94": [7.15, 10.0, 2.79], "O95": [8.67, 8.35, 4.41], "O96": [5.46, 3.9, 0.05], "O97": [7.09, 6.17, 3.48], "O98": [10.44, 7.38, 11.3], "O99": [9.7, 11.16, 11.33], "O100": [4.34, -1.3, 7.75], "O101": [11.19, 9.64, 3.36], "O102": [1.41, 8.65, 5.49], "O103": [8.65, 9.69, 7.24], "O104": [8.22, 6.78, 6.69], "C105": [7.06, 0.58, 7.3]}}, "gap_in_hse06_ev": 4.34, "gap_in_r2scan_ev": 3.25, "levels": [{"charges": "+2/+1", "above_valence_edge_in_hse06_ev": 3.93, "below_conduction_edge_in_hse06_ev": 0.41, "above_valence_edge_in_r2scan_ev": 3.11}, {"charges": "+1/0", "above_valence_edge_in_hse06_ev": 3.14, "below_conduction_edge_in_hse06_ev": 1.2, "above_valence_edge_in_r2scan_ev": 2.41}, {"charges": "0/−1", "above_valence_edge_in_hse06_ev": 3.94, "below_conduction_edge_in_hse06_ev": 0.39, "above_valence_edge_in_r2scan_ev": 3.2, "notes_on_hse06": ["Here a carrier lies mainly on the film's atoms beyond the defect's first neighbours at charge −1, in a trap that the film has anyway or that the defect made."]}, {"charges": "−1/−2", "above_valence_edge_in_hse06_ev": 3.71, "below_conduction_edge_in_hse06_ev": 0.63, "above_valence_edge_in_r2scan_ev": 2.8, "notes_on_hse06": ["Here a carrier lies mainly on the film's atoms beyond the defect's first neighbours at charge −1, in a trap that the film has anyway or that the defect made."]}, {"charges": "+2/0", "above_valence_edge_in_hse06_ev": 3.53, "below_conduction_edge_in_hse06_ev": 0.8, "above_valence_edge_in_r2scan_ev": 2.76}, {"charges": "0/−2", "above_valence_edge_in_hse06_ev": 3.82, "below_conduction_edge_in_hse06_ev": 0.51, "above_valence_edge_in_r2scan_ev": 3.0}], "vertical_levels": [{"from_charge": "+1", "to_charge": "+2", "above_valence_edge_in_hse06_ev": 1.75, "below_conduction_edge_in_hse06_ev": 2.58}, {"from_charge": "+1", "to_charge": "0", "above_valence_edge_in_hse06_ev": 4.02, "below_conduction_edge_in_hse06_ev": 0.31}, {"from_charge": "0", "to_charge": "+1", "above_valence_edge_in_hse06_ev": 2.12, "below_conduction_edge_in_hse06_ev": 2.22}, {"from_charge": "−2", "to_charge": "−1", "above_valence_edge_in_hse06_ev": 1.65, "below_conduction_edge_in_hse06_ev": 2.68}], "u_by_charge_in_hse06_ev": {"+1": -0.79}, "states_in_hse06": [{"charge": "+2", "unpaired_electrons": 0, "carriers": "on or beside the defect", "lowest_of_the_charges_tried_at_fermi_levels": "below 3.53 eV", "formation_energy_in_r2scan_ev": 0.76, "correction_included_in_hse06_ev": 0.06, "bonds_of_the_added_C": "O at 1.24, Nb at 2.42 Å", "new_bonds_between_anions": ["O36–C105 at 1.24 Å"], "other_minima": [{"uncorrected_energy_over_this_in_hse06_ev": 0.35, "unpaired_electrons": 2}, {"uncorrected_energy_over_this_in_hse06_ev": 0.35, "unpaired_electrons": 0}], "unpaired_electrons_tried_in_either_method": [0, 2], "starts": {"HSE06": 3, "r²SCAN": 25}, "largest_force_ev_per_angstrom": 0.035, "relaxed_positions_of_atoms_that_moved_over_0.15_angstrom": {"Nb1": [0.95, 10.32, 6.11], "Nb5": [4.44, 4.25, 1.64], "Nb6": [7.56, 4.72, 6.46], "Nb7": [2.31, 2.08, 2.19], "Nb8": [11.27, 4.07, 4.21], "Nb11": [9.19, 1.3, 11.68], "Nb12": [4.34, 11.7, 6.84], "Nb14": [8.43, 5.01, 2.84], "Nb15": [9.02, 11.52, 6.41], "Nb16": [5.81, 11.4, 3.61], "Nb18": [8.16, 2.04, 3.3], "Nb22": [8.08, 2.5, 8.54], "Nb24": [0.77, 10.39, 2.64], "Nb28": [7.58, 8.17, 6.3], "Nb29": [1.42, 10.08, 9.71], "Nb30": [3.56, 10.74, 0.74], "O33": [2.49, 10.97, 11.35], "O34": [6.33, 8.32, 7.64], "O35": [8.95, 2.47, 10.13], "O36": [7.13, 11.2, 5.5], "O37": [6.21, 8.05, 4.96], "O41": [8.77, 4.07, 7.82], "O42": [12.57, 10.15, 8.46], "O44": [10.95, 3.31, 5.68], "O46": [4.26, 2.27, 1.25], "O48": [11.62, 11.65, 1.76], "O50": [8.08, 4.04, 4.92], "O53": [7.18, 3.55, 2.57], "O54": [10.9, 11.15, 6.61], "O55": [1.85, 0.29, 1.51], "O56": [8.55, 5.07, 0.94], "O57": [8.75, 1.0, 4.81], "O58": [8.71, 1.02, 7.69], "O62": [10.98, 2.08, 11.88], "O65": [6.51, 3.18, 7.18], "O66": [2.62, 4.05, 1.46], "O68": [3.12, 9.33, 9.47], "O69": [2.47, 11.37, 6.66], "O72": [4.64, 11.15, 5.03], "O73": [4.61, 11.35, 2.25], "O75": [8.79, 7.14, 2.21], "O77": [0.56, 2.57, 2.65], "O78": [7.5, 6.35, 10.73], "O81": [9.64, 3.35, 3.09], "O83": [4.19, 1.62, 7.37], "O84": [4.66, 4.84, 3.39], "O86": [6.34, 1.22, 3.44], "O88": [1.94, 2.37, 11.55], "O89": [3.09, 1.98, 3.7], "O91": [8.65, 0.99, 1.94], "O92": [1.0, 11.18, 4.25], "O93": [7.03, 8.06, 0.96], "O94": [6.89, 9.96, 3.05], "O99": [9.73, 11.51, 11.28], "O100": [4.47, -1.38, 7.79], "O103": [8.69, 9.62, 6.71], "O104": [8.33, 6.52, 6.61], "C105": [6.41, -0.12, 6.4]}}, {"charge": "+1", "unpaired_electrons": 1, "carriers": "on or beside the defect", "formation_energy_in_r2scan_ev": 3.87, "correction_included_in_hse06_ev": 0.06, "bonds_of_the_added_C": "O at 1.27, Nb at 1.99, Nb at 2.24 Å", "new_bonds_between_anions": ["O36–C105 at 1.27 Å"], "atoms_with_most_spin": [{"atom": "C105", "spin": 0.4}, {"atom": "Nb12", "spin": 0.23, "from_the_added_atom_angstrom": 2.0, "bonds": "O at 1.88, O at 1.92, O at 1.95, C at 1.99, O at 2.04 Å"}, {"atom": "O36", "spin": 0.14, "from_the_added_atom_angstrom": 1.3, "bonds": "C at 1.27, Nb at 2.16, Nb at 2.25 Å"}], "other_minima": [{"uncorrected_energy_over_this_in_hse06_ev": 0.25, "unpaired_electrons": 1, "carriers": "some trapped elsewhere in the film"}], "unpaired_electrons_tried_in_either_method": [1, 3], "starts": {"HSE06": 2, "r²SCAN": 23}, "largest_force_ev_per_angstrom": 0.038, "relaxed_positions_of_atoms_that_moved_over_0.15_angstrom": {"Nb1": [1.18, 10.29, 6.24], "Nb6": [7.54, 4.77, 6.52], "Nb10": [4.69, 3.15, 8.21], "Nb11": [9.05, 1.2, 11.68], "Nb12": [4.43, 11.71, 6.46], "Nb14": [8.51, 5.06, 2.96], "Nb15": [9.34, 11.49, 6.45], "Nb16": [5.92, 11.49, 3.92], "Nb18": [8.28, 2.07, 3.35], "Nb22": [7.92, 2.43, 8.49], "Nb25": [4.63, 8.55, 8.52], "Nb28": [7.68, 8.25, 6.37], "Nb29": [1.64, 10.11, 9.85], "O31": [5.14, 7.66, 2.96], "O32": [10.12, 5.74, 3.9], "O34": [6.51, 8.47, 7.76], "O35": [8.85, 2.23, 10.01], "O36": [7.37, 11.04, 5.45], "O37": [6.31, 8.08, 5.06], "O42": [12.84, 10.08, 8.56], "O50": [8.14, 4.07, 5.02], "O52": [-0.27, 7.31, 4.53], "O53": [7.31, 3.55, 2.66], "O54": [11.09, 11.29, 6.81], "O57": [8.95, 0.91, 4.8], "O58": [8.37, 0.82, 7.59], "O67": [3.5, 6.64, 5.25], "O68": [3.43, 9.51, 9.64], "O69": [2.4, 11.56, 6.59], "O72": [4.11, 11.76, 4.61], "O73": [4.89, 11.25, 2.24], "O75": [8.85, 7.21, 2.28], "O76": [12.4, 9.36, 11.34], "O78": [7.51, 6.24, 10.88], "O81": [9.74, 3.36, 3.24], "O83": [4.17, 1.59, 7.3], "O86": [6.41, 1.3, 3.58], "O91": [8.65, 1.04, 1.94], "O92": [0.9, 11.06, 4.33], "O93": [7.07, 8.06, 1.01], "O94": [6.89, 9.96, 3.1], "O99": [9.63, 11.37, 11.41], "O100": [4.05, -1.82, 7.05], "O102": [1.71, 8.7, 5.51], "O103": [8.92, 9.66, 6.79], "O104": [8.34, 6.56, 6.69], "C105": [6.03, -0.36, 5.92]}}, {"charge": "0", "unpaired_electrons": 0, "carriers": "on or beside the defect", "lowest_of_the_charges_tried_at_fermi_levels": "above 3.53 eV and below 3.82 eV", "formation_energy_in_r2scan_ev": 6.28, "bonds_of_the_added_C": "O at 1.33, Nb at 1.90, Nb at 2.15 Å", "new_bonds_between_anions": ["O36–C105 at 1.33 Å"], "other_minima": [{"uncorrected_energy_over_this_in_hse06_ev": 0.73, "unpaired_electrons": 2, "carriers": "some trapped elsewhere in the film"}], "unpaired_electrons_tried_in_either_method": [0, 2], "starts": {"HSE06": 2, "r²SCAN": 34}, "largest_force_ev_per_angstrom": 0.016, "relaxed_positions_of_atoms_that_moved_over_0.15_angstrom": {"Nb1": [1.16, 10.33, 6.25], "Nb4": [5.17, 5.63, -1.15], "Nb10": [4.69, 3.14, 8.19], "Nb11": [9.07, 1.22, 11.61], "Nb12": [4.47, 11.69, 6.4], "Nb14": [8.5, 5.06, 3.02], "Nb15": [9.31, 11.49, 6.45], "Nb16": [5.97, 11.42, 3.98], "Nb18": [8.3, 2.01, 3.31], "Nb22": [7.9, 2.48, 8.45], "Nb25": [4.57, 8.58, 8.47], "Nb28": [7.64, 8.42, 6.36], "O31": [5.12, 7.69, 2.92], "O32": [10.13, 5.74, 3.89], "O34": [6.46, 8.6, 7.75], "O35": [8.85, 2.28, 9.97], "O36": [7.38, 10.78, 5.5], "O37": [6.3, 8.13, 5.01], "O39": [5.33, 7.55, 10.0], "O42": [12.83, 10.09, 8.56], "O52": [-0.29, 7.33, 4.53], "O53": [7.29, 3.53, 2.76], "O54": [11.07, 11.36, 6.79], "O57": [8.93, 0.86, 4.76], "O58": [8.35, 0.87, 7.56], "O60": [3.54, 4.4, 7.6], "O68": [3.4, 9.48, 9.68], "O69": [2.37, 11.58, 6.55], "O72": [4.14, 11.8, 4.58], "O73": [4.89, 11.17, 2.27], "O75": [8.85, 7.2, 2.28], "O81": [9.73, 3.34, 3.31], "O83": [4.21, 1.59, 7.32], "O86": [6.48, 1.21, 3.54], "O91": [8.69, 1.05, 1.86], "O92": [0.88, 11.06, 4.3], "O93": [7.06, 8.0, 0.98], "O94": [6.97, 9.96, 3.02], "O99": [9.63, 11.39, 11.32], "O100": [3.91, -1.88, 7.02], "O101": [11.14, 9.62, 3.21], "O102": [1.68, 8.72, 5.49], "O103": [9.01, 9.65, 6.87], "C105": [5.97, -0.48, 5.9]}}, {"charge": "−1", "unpaired_electrons": 1, "carriers": "some trapped elsewhere in the film", "formation_energy_in_r2scan_ev": 9.49, "correction_included_in_hse06_ev": 0.01, "bonds_of_the_added_C": "O at 1.33, Nb at 1.90, Nb at 2.14 Å", "new_bonds_between_anions": ["O36–C105 at 1.33 Å"], "atoms_with_most_spin": [{"atom": "Nb5", "spin": 0.72, "from_the_added_atom_angstrom": 6.4, "bonds": "O at 1.94, O at 1.97, O at 1.98, O at 2.12, O at 2.17, O at 2.30 Å"}], "other_minima": [{"uncorrected_energy_over_this_in_hse06_ev": 1.01, "unpaired_electrons": 1, "carriers": "on or beside the defect"}], "unpaired_electrons_tried_in_either_method": [1], "starts": {"HSE06": 3, "r²SCAN": 25}, "largest_force_ev_per_angstrom": 0.037, "relaxed_positions_of_atoms_that_moved_over_0.15_angstrom": {"Nb1": [1.16, 10.34, 6.24], "Nb4": [5.18, 5.62, -1.17], "Nb10": [4.69, 3.13, 8.17], "Nb11": [9.05, 1.18, 11.59], "Nb12": [4.47, 11.68, 6.4], "Nb14": [8.49, 5.07, 3.04], "Nb15": [9.31, 11.5, 6.42], "Nb16": [5.96, 11.4, 3.97], "Nb18": [8.26, 2.03, 3.29], "Nb22": [7.88, 2.47, 8.44], "Nb25": [4.56, 8.57, 8.48], "Nb28": [7.63, 8.43, 6.36], "O31": [5.13, 7.72, 2.93], "O32": [10.14, 5.74, 3.88], "O34": [6.47, 8.62, 7.76], "O35": [8.87, 2.22, 9.92], "O36": [7.38, 10.78, 5.49], "O37": [6.3, 8.16, 5.02], "O39": [5.35, 7.55, 9.99], "O42": [12.81, 10.08, 8.54], "O52": [-0.28, 7.33, 4.53], "O53": [7.25, 3.55, 2.77], "O54": [11.06, 11.38, 6.79], "O57": [8.92, 0.87, 4.73], "O58": [8.33, 0.87, 7.52], "O60": [3.53, 4.39, 7.59], "O68": [3.39, 9.47, 9.67], "O69": [2.37, 11.59, 6.57], "O72": [4.12, 11.74, 4.58], "O73": [4.89, 11.14, 2.27], "O75": [8.84, 7.18, 2.3], "O81": [9.7, 3.35, 3.31], "O83": [4.2, 1.58, 7.31], "O86": [6.46, 1.2, 3.53], "O91": [8.65, 1.07, 1.84], "O92": [0.88, 11.1, 4.31], "O93": [7.08, 8.01, 0.98], "O94": [6.99, 9.97, 3.01], "O99": [9.62, 11.34, 11.33], "O100": [3.91, -1.89, 7.02], "O102": [1.65, 8.74, 5.47], "O103": [9.02, 9.66, 6.85], "C105": [5.97, -0.48, 5.89]}}, {"charge": "−2", "unpaired_electrons": 0, "lowest_of_the_charges_tried_at_fermi_levels": "above 3.82 eV", "formation_energy_in_r2scan_ev": 12.29, "correction_included_in_hse06_ev": 0.14, "bonds_of_the_added_C": "Nb at 1.93, Nb at 2.01, Nb at 2.16 Å", "unpaired_electrons_tried_in_either_method": [0, 2], "starts": {"HSE06": 1, "r²SCAN": 17}, "largest_force_ev_per_angstrom": 0.035, "relaxed_positions_of_atoms_that_moved_over_0.15_angstrom": {"Nb2": [12.55, 1.07, 11.77], "Nb12": [5.37, 11.8, 7.35], "Nb17": [5.63, 2.06, 11.27], "Nb21": [0.64, 7.21, 11.37], "Nb29": [1.28, 9.91, 9.18], "O33": [2.71, 11.3, 11.61], "O35": [8.82, 1.71, 9.74], "O36": [7.42, 10.45, 5.36], "O42": [12.05, 9.44, 8.34], "O43": [7.28, 1.68, 11.93], "O48": [11.83, 11.85, 1.83], "O51": [5.31, 12.06, 11.59], "O54": [10.71, 10.97, 6.58], "O58": [9.24, 1.4, 7.08], "O61": [12.66, 12.05, 10.28], "O62": [10.87, 1.88, 11.58], "O68": [2.99, 9.28, 9.28], "O69": [1.8, 10.99, 7.36], "O72": [4.93, 11.31, 5.56], "O73": [4.72, 11.03, 2.71], "O76": [12.36, 9.39, 11.18], "O79": [6.29, 2.29, 9.5], "O83": [4.14, 1.61, 7.6], "O85": [11.37, 7.49, 1.89], "O89": [3.28, 2.97, 3.22], "O99": [9.56, 11.13, 11.44], "O100": [4.72, -1.3, 8.39], "O102": [1.46, 8.58, 5.36], "C105": [6.9, 0.48, 7.37]}}], "notes_on_the_results": {"warnings": ["A later check found that this learned potential's quench tends to leave Nb₂O₅ too open. We haven't tested how that affects the defects."]}}